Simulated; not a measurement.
{"formula": "La2Au4GeSi3", "space_group": "P-4m2", "property": "relaxed structure and formation energy", "method": {"name": "r²SCAN", "program": "our DFT code", "known_error": "On alloys and other crystals with few anions or none in our tests, it missed measured formation enthalpies by 0.05 eV per atom and volumes by 1.5% on average. Its competing phases and elements may have used any of our builds. Put on one zero, their energies agreed within 0.13 meV per atom in nine of ten, but about one magnetic run in fifty ended in another state."}, "notes": ["A learned potential took the relaxation's first steps, and DFT finished it. No distortion of lower symmetry was looked for, except any that an order of spins or orbitals brings, so the crystal may be unstable against one.", "The values with spin–orbit coupling rest on a further run, with no atom moved. All the others leave it out. In our tests on six compounds, our DFT code and VASP differed by 0.01 eV per atom on average in the coupling's effect on the formation energy.", "The hull is built from a list of measured and predicted phases of these elements, in the same method. Most of those were relaxed by a learned potential and then loosely by DFT, which in a few left the potential's cell as it was.", "In our tests the cohesive energies of 22 transition metals missed by 0.4 eV per atom on average, and a compound carries its elements' errors in proportion.", "The states at the Fermi level are averaged over about 0.1 eV.", "A label such as Au1 counts that element's sites, in the structure's order.", "The formation energy is relative to double hcp La, fcc Au, diamond Ge and diamond Si.", "Our list of phases has no other structure of this formula, so none was compared."], "structure": {"cell": {"a": 4.44, "c": 10.182}, "sites": [["La", "2g", 0, 0.5, 0.2496], ["Au", "1a", 0, 0, 0], ["Au", "1b", 0.5, 0.5, 0], ["Au", "2g", 0, 0.5, 0.6291], ["Ge", "1c", 0.5, 0.5, 0.5], ["Si", "1d", 0, 0, 0.5], ["Si", "2g", 0, 0.5, 0.8706]], "relaxed_in": "r²SCAN", "before_relaxation": {"source": "a calculated one from the Alexandria database", "space_group": "P-4m2", "cell": {"a": 4.447, "c": 10.332}, "sites": [["La", "2g", 0, 0.5, 0.2491], ["Au", "1a", 0, 0, 0], ["Au", "1b", 0.5, 0.5, 0], ["Au", "2g", 0, 0.5, 0.6319], ["Ge", "1c", 0.5, 0.5, 0.5], ["Si", "1d", 0, 0, 0.5], ["Si", "2g", 0, 0.5, 0.8701]]}}, "values": {"formation_energy_eV_per_atom": -0.663, "energy_above_hull_meV_per_atom": 20, "cohesive_energy_eV_per_atom": 4.61, "band_gap_eV": 0.0, "states_at_fermi_level_per_eV_per_atom": 0.29, "unenhanced_sommerfeld_coefficient_mJ_per_K2_per_mol_of_atoms": 0.69, "density_g_per_cm3": 10.11, "volume_Å3_per_atom": 20.08, "magnetic_order": "none", "formation_energy_with_spin_orbit_eV_per_atom": -0.693, "band_gap_with_spin_orbit_eV": 0.0, "states_at_fermi_level_with_spin_orbit_per_eV_per_atom": 0.3, "dimensions_of_bonding": 3, "is_polar": false, "nearest_neighbours_Å": {"Au–Si": 2.46, "Au–Ge": 2.58, "La–Si": 3.37}, "neighbours": {"La": "6 Si (4 at 3.37 and 2 at 3.38 Å), 8 Au at 3.37 Å and 2 Ge at 3.38 Å [1 more Si at 3.86 Å]", "Au1 and Au2": "4 Si at 2.58 Å, 4 Au at 3.14 Å and 4 La at 3.37 Å", "Au3": "3 Si (1 at 2.46 and 2 at 2.58 Å), 2 Ge at 2.58 Å and 4 La at 3.37 Å", "Ge": "4 Au at 2.58 Å, 4 Si at 3.14 Å and 4 La at 3.38 Å", "Si1": "4 Au at 2.58 Å, 4 Ge at 3.14 Å and 4 La at 3.38 Å", "Si2": "5 Au (1 at 2.46 and 4 at 2.58 Å) and 4 La at 3.37 Å [1 more La at 3.86 Å]"}, "lowest_mixture_of_other_formulas": [{"formula": "LaAu2Si2", "space_group": "I4/mmm", "share_of_atoms": 0.5, "formation_energy_eV_per_atom": -0.693, "structure_is_from": "the Materials Project"}, {"formula": "LaAu2GeSi", "space_group": "I4mm", "share_of_atoms": 0.5, "formation_energy_eV_per_atom": -0.675, "structure_is_by_analogy": true}], "energy_above_that_mixture_meV_per_atom": 20}, "notes_on_the_results": {"notes": ["No lower state came from starting with parallel or opposed spins."]}, "run_times": {"relaxation_and_ground_state": ["The learned potential PET-MAD, first guess at the structure, which DFT may not use (10 atoms): 16 s on 4 vCPUs (AMD EPYC).", "Our DFT code, r²SCAN single point, 8 runs (10 atoms): from 11 s (196 k-points, light settings) to 28 s (192 k-points, spin-polarised, light settings) on 4 vCPUs (AMD EPYC), summing to 2.6 min.", "Our DFT code, r²SCAN single point, 4 runs (20 atoms, spin-polarised, light settings): from 12 s (98 k-points) to 28 s (96 k-points) on 16 vCPUs, summing to 83 s.", "Our DFT code, r²SCAN relaxation (10 atoms, 196 k-points, 5 steps): 12 s on 16 vCPUs (AMD EPYC).", "Our DFT code, r²SCAN single point with band energies (10 atoms, 256 k-points, bands at 115 k-points): 9 s on 16 vCPUs (AMD EPYC).", "Our DFT code, r²SCAN single point with density of states (10 atoms, 147 k-points, 1,176-point k-mesh for the density of states): 8 s on 16 vCPUs (AMD EPYC).", "Our DFT code, r²SCAN+SOC single point with density of states (10 atoms, 147 k-points, 1,176-point k-mesh for the density of states): 36 s on 16 vCPUs (AMD EPYC).", "Together these used 51 vCPU-minutes."]}}